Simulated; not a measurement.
{"formula": "Nb3W13", "space_group": "Amm2", "property": "plasma frequency and Fermi velocity", "method": {"name": "r²SCAN", "program": "The DFT code and BoltzTraP2 26.3.1", "known_error": "In our tests on 28 metals, its plasma frequencies missed the measured ones by 13% in the median and were mostly too high, most of all in the magnets Fe and FeSn, at 1.7 and 2.6 times the measured."}, "notes": ["BoltzTraP2 interpolated the bands from 13019 irreducible k-points. The sums over the Fermi surface are at 300 K, without spin–orbit coupling. The plasma frequency is Drude's, unscreened. All electrons are taken to have one mean free path λ, which isn't calculated. Correlations that make electrons heavier are left out."], "structure": {"cell": {"a": 6.379, "b": 9.028, "c": 9.018}, "sites": [["Nb", "2a", 0, 0, 0], ["Nb", "4c", 0.2509, 0, 0.2523], ["W", "2a", 0, 0, 0.5036], ["W", "2b", 0.5, 0, 0.5037], ["W", "2b", 0.5, 0, 0.9992], ["W", "4c", 0.251, 0, 0.7505], ["W", "4d", 0, 0.2476, 0.7517], ["W", "4e", 0.5, 0.2478, 0.7514], ["W", "8f", 0.251, 0.2489, 0.5014]], "relaxed_in": "r²SCAN", "starting_structure": "a calculated one from the Alexandria database"}, "values": {"plasma_frequency_eV": 6.33, "rms_fermi_velocity_1e5_m_per_s": 8.26, "resistivity_times_mean_free_path_1e-16_ohm_m2": 11.5, "lowest_plasma_frequency_eV": 6.3, "highest_plasma_frequency_eV": 6.34, "resistivity_times_mean_free_path_along_best_axis_1e-16_ohm_m2": 11.4, "resistivity_times_mean_free_path_along_worst_axis_1e-16_ohm_m2": 11.6}, "ground_state": {"method": "r²SCAN", "program": "dft", "energy_above_hull_meV_per_atom": 11, "magnetic_order": "none"}, "notes_on_the_results": {"notes": ["The plasma frequency is 6.34 eV along c, 6.34 along a and 6.30 along b, with a root mean square of 6.33. On their own k-mesh, these sums have 0.36 states per eV and atom at the Fermi level.", "The resistivity times λ is 11.4 × 10⁻¹⁶ Ω m² along c, 11.4 along a and 11.6 along b, with a harmonic mean of 11.5."]}, "run_times": {"this_property": ["r²SCAN single point with band energies, 38 runs (16 atoms, 180 k-points): from 30 s (bands at 54 k-points) to 3.2 min (bands at 813 k-points) on 16 vCPUs, summing to 66 min.", "BoltzTraP2, band interpolation and Boltzmann transport, 5 runs (16 atoms): from 13 s (14 bands, 54 irreducible k-points) to 34 s (16 bands, 2,321 irreducible k-points) on 4 vCPUs (Intel Xeon), summing to 95 s.", "BoltzTraP2, band interpolation and Boltzmann transport, 2 runs (16 atoms, 16 bands): 2.3 min (6,315 irreducible k-points) and 12 min (13,019 irreducible k-points) on 32 vCPUs.", "Together these used 25 vCPU-hours."]}}